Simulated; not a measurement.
{"formula": "CaAcAgTe3", "space_group": "P2_1/m", "property": "point defect", "of": {"defect": "Ac vacancy"}, "method": {"name": "r²SCAN+rVV10 supercell at one k-point, searched from several starting structures in PBEsol, corrected for its size, and set against HSE06's band edges", "program": "VASP 6.6.1, with our DFT code for the band edges and the permittivity, and pydefect 0.10.1 for the correction", "known_error": "This sort of defect wasn't checked systematically, but donors' levels deeper than 0.1 eV were 0.4 eV from measured ones on average, and anion vacancies' 0.6 eV; formation energies were 0.5 eV off for Schottky and Frenkel pairs, nearly all in halides, and a like calculation of neutral oxygen vacancies was 0.8 eV off."}, "notes": ["Charges from +3 to −3 were calculated, in a supercell of 48 atoms whose images lie 11.8 Å apart. There, at one mean-value k-point, away from Γ, VASP relaxed 35 defect structures with PBEsol, and then, with r²SCAN+rVV10, the best at each charge that the defect held. A relaxation stops, often at its first step in the second functional, once it is predicted to gain under 4 meV more in the first or 8 meV in the second, and that gain is counted. One that runs out of steps may have up to 50 meV left. The size correction (after Kumagai and Oba) uses a static permittivity of 12.0 to 15.8 by axis.", "At a charge of −1 or above, the vacancy's holes can bond the anions around it in many ways. So further starting structures brought those anions together, or moved one towards the empty site. The most promising new structures, if any, were also relaxed in r²SCAN+rVV10, and count where it finds them clearly lower. A still lower one isn't ruled out.", "The remaining notes are on the crystal's structure and ground state.", "r²SCAN+rVV10 puts Cu's and Ag's filled d levels too high, so such a compound's gap is typically 0.6 to 1.1 eV too narrow, and can close.", "With spin–orbit coupling a gap in r²SCAN+rVV10 is usually too narrow, so it needn't be nearer the real one than the gap without."], "caution": "Some of these results are doubtful; see the notes after them.", "values": {"host_band_gap_eV": 1.48, "stable_charges": [1, -3], "further_charges_may_be_stable": true, "transition_levels": [{"charges": "+1/-3", "above_valence_band_eV": 0.4, "below_conduction_band_eV": 1.08}], "formation_energy_with_fermi_level_at_valence_band_top_eV": {"+1": 2.54, "0": 3.3, "-1": 3.48, "-3": 4.15}, "formation_energy_with_fermi_level_in_mid_gap_eV": 1.93, "growth_for_these_energies": {"favours_the_defect": "most", "chemical_potentials_from_elements_at_0_K_eV": {"Ac": -4.57}, "in_equilibrium_with": ["the phases into which the crystal would decompose, in its place", "elemental Ag", "solid AcTe₂ (structure by analogy)", "solid Ag₂Te from the Materials Project"]}, "opposite_growth": {"chemical_potentials_from_elements_at_0_K_eV": {"Ac": -4.03}, "in_equilibrium_with": ["the phases into which the crystal would decompose, in its place", "solid AcTe₂ (structure by analogy)", "solid Ac₂Te₃ (structure by analogy)"], "adds_to_formation_energy_eV": 0.54}, "capture_of_a_carrier": {"charge_before": 0, "captures": "hole", "zero_phonon_line_eV": 0.76, "relaxation_energy_eV": 0.37, "mean_phonon_energy_meV": 11, "huang_rhys_factor": 34.8, "classical_barrier_to_nonradiative_capture_eV": 0.1, "emission_peak_if_radiative_eV": 0.39, "emission_width_at_300_K_eV": 0.33}}, "structure": {"cell": {"a": 9.079, "b": 4.47, "c": 9.881, "beta": 103.24}, "sites": [["Ag", "2e", 0.0786, 0.25, 0.0779], ["Ca", "2e", 0.6677, 0.25, 0.6609], ["Ac", "2e", 0.1873, 0.25, 0.7414], ["Te", "2e", 0.093, 0.25, 0.3696], ["Te", "2e", 0.5739, 0.25, 0.3353], ["Te", "2e", 0.7505, 0.25, 0.9899]], "relaxed_in": "r²SCAN+rVV10", "starting_structure": "a calculated one from the Alexandria database"}, "ground_state": {"method": "r²SCAN+rVV10", "program": "our DFT code", "energy_above_hull_meV_per_atom": 21, "magnetic_order": "none"}, "notes_on_the_results": {"notes": ["Aligned by the mean electrostatic potential, HSE06's valence-band top lies 0.26 eV below r²SCAN+rVV10's, and its conduction-band bottom 0.08 eV above r²SCAN+rVV10's, whose gap is 1.13 eV with the supercell's settings. These values leave out spin–orbit coupling, which narrows the ground state's gap by 0.21 eV. Unless it is said below, a deep level stays put while those edges move, so its depth changes by that edge's shift.", "The level (+1/−3) is where those two charges cross, but the charge −2 may be stable between them, since no state was found that holds its hole, but with a calculated band mass of 0.54 free-electron masses that would be bound too tightly for a hydrogen-like model. Whatever that state's energy, the charges −1 and −3 cross 0.34 eV above the valence-band top and 1.14 eV below the conduction-band bottom. The charge of +1 may not be stable at all, since the state at a charge of −2 may lie lower.", "At a charge of −3, its 7 nearest Te (at first 3.32 to 3.58 Å away) move about 0.05 Å outwards, and its 3 nearest Ag (at first 3.68 to 4.00 Å away) move about 0.05 Å inwards. At a charge of +1, one Te atom nearby moves 2.6 Å towards the site, and then has 3 Te at 2.84 to 3.16 Å.", "At a charge of −1 it or the atoms near it can rearrange, but the best such structure that was found misses being stable by 0.13 eV where it comes nearest: its 7 nearest Te (at first 3.32 to 3.58 Å away) move by up to 0.1 Å outwards and 0.5 Å inwards, and its 3 nearest Ag (at first 3.68 to 4.00 Å away) move by up to 0.5 Å outwards, and two Te have formed a bond of 2.99 Å.", "These energies put the crystal 21 meV per atom above its competing phases of other formulas, which is within the functional's error, so it is taken as level with them, which narrows the chemical potentials' range or fixes them.", "At a charge of 0 the defect can capture a hole from the valence-band top, which frees 0.76 eV. The atoms then move, by 6.5 amu^½ Å in mass-weighted distance, and give 0.37 eV to phonons, so the emission peaks at 0.39 eV. Of that relaxation, 0.07 eV is the correction for the cell's size, mostly for the ions' polarisation beyond it. The motion and its forces are only those within the cell. By the forces that set off that motion, the phonons' mean energy is 11 meV, and so the Huang–Rhys factor is 35. That makes the band 0.15 eV wide at half its height in the cold, and 0.33 eV at 300 K. The two states' parabolas cross 0.10 eV up, which is the classical barrier to capture without light. Any error in HSE06's gap passes into these energies. This capture is at the level (+1/0), 0.76 eV above the valence-band top and 0.72 eV below the conduction-band bottom. That isn't among the levels above, since the state at a charge of 0 misses being stable by 0.36 eV where it comes nearest. In that state, with one unpaired electron and 45% of the atoms' spin on one Te, one Te atom nearby moves 2.4 Å towards the site, and then has 2 Te at 2.80 to 3.37 Å. Stiff modes rule the phonons' mean energy, so the Huang–Rhys factor is a lower bound. In our tests in GaN, this method's emission peaks were 0.15 to 0.9 eV too low.", "These further numbers aren't settled. By r²SCAN+rVV10's own states, at +1, 0, −1 and −3, (+1/−3) lies 0.40 eV above the valence-band top. With a calculated band mass of 0.54 free-electron masses, a hydrogen-like model would bind the hole at a charge of −2 by roughly 0.33 eV, though it doesn't hold for so tight an orbit.", "With the Fermi level less than 0.10 eV below the conduction-band bottom its energy is below zero, so it would form until it had pushed the Fermi level back.", "The size correction reaches 1.9 eV, so the energy at a charge of −3 is less sure. Only the nearest neighbours are listed, so longer bonds may be left out."]}, "run_times": {"this_property": ["Our DFT code, r²SCAN single point, 2 runs (12 atoms): 26 s (30 k-points) and 66 s (100 k-points) on 4 vCPUs (Intel Xeon).", "Our DFT code, r²SCAN single point with band energies (12 atoms, 30 k-points, bands at 68 k-points): 12 s on 16 vCPUs (AMD EPYC).", "Our DFT code, r²SCAN single point with band energies, 3 runs (12 atoms): from 30 s (30 k-points, bands at 20 k-points) to 34 s (48 k-points, bands at 4 k-points) on 4 vCPUs (Intel Xeon), summing to 98 s.", "Our DFT code, HSE06 single point with band energies (12 atoms, 30 k-points, bands at 3 k-points): 2.8 min on 32 vCPUs (Intel Xeon).", "Our DFT code, r²SCAN DFPT Γ-point phonons, permittivity and Born charges with their ground state (12 atoms, 72 k-points, 192-point k-mesh for the field's response in a reduced basis): 14 min on 16 vCPUs (AMD EPYC).", "pydefect, finite-size charge corrections, 42 runs: 2 to 4 s each on 4 vCPUs, summing to 1.8 min.", "Its runs, timed or not, include those on the perfect crystal, and any on an element, but not those behind its hull of competing phases."]}}